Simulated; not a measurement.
{"formula": "NiPt4Ag", "space_group": "P4/mmm", "property": "magnetic ground state among collinear orders", "method": {"name": "r²SCAN", "program": "dft", "known_error": "On metals of V to Ni other than oxides and halides in our tests, it told rightly whether a magnet has a net moment or is an antiferromagnet in 82 of 96, made strong magnets' net moments 14% too large on average, and gave moments to 13 of 22 that have no magnetic order. Its competing phases and elements may have used any of our builds. Put on one zero, their energies agreed within 0.13 meV per atom in nine of ten, but about one magnetic run in fifty ended in another state."}, "notes": ["The moments are spins alone, and a site's is that within a sphere whose radius is about 0.4 of its atom's shortest bond.", "A label such as Pt1 counts that element's sites, in the structure's order.", "The values with spin–orbit coupling rest on a further run, with no atom moved and the spins started along c. All the others leave it out.", "Moments that are too large can reverse the polarisation's sign, as they do in iron.", "In our tests r²SCAN made most magnetic metals' net moments too large, a few by over half. A weak moment can be several times too large, and even a large one may not be real."], "caution": "Some of these results are doubtful; see the notes after them.", "values": {"magnetic_order": "ferromagnetic", "kind_of_order_is_decided_in_this_method": true, "net_moment_μB_per_formula_unit": 1.87, "magnetisation_T": 0.24, "site_moments_μB": {"Ni": 1.09, "Pt1": 0.11, "Pt2": 0.33}, "spin_polarisation_at_fermi_level_percent": -27, "with_spin_orbit": {"sizes_of_spin_moments_μB": {"Ni": 1.04, "Pt": {"from": 0.11, "to": 0.31}}, "net_spin_moment_μB_per_formula_unit": 1.79}, "without_it_on_the_same_k_points": {"sizes_of_spin_moments_μB": {"Ni": 1.09, "Pt": {"from": 0.13, "to": 0.34}}, "net_spin_moment_μB_per_formula_unit": 1.94}, "list_of_orders": [{"order": "parallel spins", "energy_meV_per_magnetic_atom": 0}, {"order": "spins opposed in none of the Ni–Ni pairs at 2.75 Å and all at 11.74 Å", "energy_meV_per_magnetic_atom": 9.2}, {"order": "spins opposed in 1/4 of the Ni–Ni pairs at 2.75 Å and all at 11.74 Å", "energy_meV_per_magnetic_atom": 66}, {"order": "spins opposed in 1/4 of the Ni–Ni pairs at 2.75 Å and none at 11.74 Å", "energy_meV_per_magnetic_atom": 70}, {"order": "spins opposed in all of the Ni–Ni pairs at 2.75 Å and none at 11.74 Å", "energy_meV_per_magnetic_atom": 76}]}, "structure": {"cell": {"a": 2.753, "c": 11.761}, "sites": [["Ni", "1a", 0, 0, 0], ["Pt", "2g", 0, 0, 0.319], ["Pt", "2h", 0.5, 0.5, 0.1465], ["Ag", "1d", 0.5, 0.5, 0.5]], "relaxed_in": "r²SCAN", "starting_structure": "a calculated one from the Alexandria database"}, "ground_state": {"method": "r²SCAN", "program": "dft", "energy_above_hull_meV_per_atom": 33}, "notes_on_the_results": {"notes": ["By their coarse meshes of k-points, the list's energies can be several meV off.", "The polarisation is averaged over about 0.1 eV, and is negative since it favours the minority spin.", "This is the lowest state found from 11 collinear starts. The list's distances and energies, per Ni, are from rougher runs with fewer k-points, on the structure relaxed from parallel spins. With the two compared states relaxed and with the full k-points, the best other state lies 6.8 meV per Ni higher. The list leaves out further states, from +79 up."]}}